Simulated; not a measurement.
{"subject": "InSb with S on 1.56% of the Sb sites (2.3×10²⁰ cm⁻³)", "series": ["Dopants on 1.56% of the Sb sites of InSb (2.3×10²⁰ cm⁻³)", "S on Sb in InSb"], "host": {"name": "InSb", "space_group": "F-43m", "conventional_vectors_ang": {"a": [6.521, 0.0, 0.0], "b": [0.0, 6.521, 0.0], "c": [0.0, 0.0, 6.521]}, "about": "Its lattice was relaxed beforehand in our DFT code, with r²SCAN+rVV10.", "conduction_edge_at": "Γ", "valence_edge_at": "Γ"}, "cell": {"about": "One neutral dopant in a periodic cell with the undoped lattice, so the dopants form an ordered array, all of them substitutional, with no pairs, clusters or compensating defects. It doesn't show whether so much can be dissolved, or how much of it would be active in a real sample. In particular, one neutral dopant can't form a negative DX centre by taking another's electron.", "formula": "In64Sb63S", "nearest_dopants_apart_ang": 18.4, "vectors_ang": [[0.0, 13.041, 13.041], [13.041, 0.0, 13.041], [13.041, 13.041, 0.0]]}, "structure": {"method": "r²SCAN in VASP 6.6.1 (our patched build), on a k-mesh of 3×3×3, through Γ, with our own optimiser. PBEsol first relaxed 6 starts with no symmetry in a cell of 64 atoms: the dopant on its site, with its neighbours moved out or in, with a bond broken in either of two ways, and shaken. r²SCAN then relaxed the lowest few there, each with the symmetry that it nearly had, and the best once more with no symmetry and a bond stretched. The lowest, and up to three others that might be lower at this concentration, were then relaxed in this cell. A form with less symmetry is taken only if it's lower by about 0.03 eV. In r²SCAN, a dopant whose valence differs from the replaced atom's began with a moment, and unless one is given lost it, or was lower without it. A hybrid's own relaxation, which wasn't run, might trap a carrier that this leaves free.", "site": "Sb site, beside 4 In", "point_group": "-43m", "keeps_the_site's_symmetry": true, "dopant's_move_ang": 0.0, "bonds_ang": ["In 2.703", "In 2.703", "In 2.703", "In 2.703"], "the_replaced_atom's_bonds_ang": ["In 2.824", "In 2.824", "In 2.824", "In 2.824"], "atoms_near_the_dopant_ang": ["S 0.000 0.000 0.000", "In 1.561 1.561 -1.561", "In -1.561 -1.561 -1.561", "In 1.561 -1.561 1.561", "In -1.561 1.561 1.561"]}, "lattice_strain": {"no_result": "It's left out, as this cell's k-mesh is too coarse. "}, "bands": {"method": "Each method is a self-consistent run in VASP 6.6.1 (our patched build) on the structure above, with a Gaussian smearing of 0.08 eV and no spin–orbit coupling. Our own script unfolds its orbitals by projecting them on the host's Bloch states. A doped cell's band edge is where most of the weight of the host's edge state has gone, so the dopant's own states may lie in the gap beyond it. Where the dopant splits degenerate states, an edge or valley is the mean of those that fold onto one k-point of the cell. Changes are from the same cell with no dopant, and an edge's own shift is against the mean potential at the cores of the host's atoms beyond the dopant's neighbours. A share on an atom is that of the weight within all the atoms' spheres. Carriers count as free where over half of their orbital (or 35%, if that gives a whole number of them) lies on the host's few states nearest the edge, or nearly all on its nearest dozen, and the edge itself holds some. Two filled orbitals that share one such state evenly count as one. The plane waves reach 330 eV, with the PAW files In_d_GW, S_GW and Sb_GW. The undoped host's Fermi surface for that many carriers comes from fine k-meshes of its primitive cell, in the same method, at 0 K, and gives the rigid bands' values. The unfolded band's shift and slope at 4 pairs of k-points then give the values with the dopant, and those with the same carriers in a uniform background in its place. Those points lie away from the array's Bragg planes, on HSE06's surface for the nearest of 0.5, 1, 2 or 3 carriers in the cell. An ordered array also slows an orbital just by mixing in the host's states that it folds nearby, as a random alloy wouldn't. So the slope is divided by that which the same mixture of up to 14 of the nearest would have in the rigid bands. The Fermi level and the edges keep the array's repulsion between those states, except among nearly level ones, whose mean is taken. The optical mass is ne²/ε₀ωp², with ωp unscreened, so a measured plasma edge lies lower by about √ε∞. It has no enhancement by phonons. None of these functionals has the carriers' dynamical screening, which narrows a real doped crystal's gap, and only the hybrid has part of their exchange. The absorption edge is the lowest vertical transition that the carriers don't block, whether or not it's allowed, with no excitons or band tails. The band that holds no carriers is taken to shift as its edge does.", "known_error": "The masses missed our check against measured plasma energies: for 10 pairs of host and dopant, HSE06's median error was 32%, and the meta-GGAs' 19 to 34%. In HSE06, Mo in In₂O₃ got no mass, and counts as a miss. P in Ge was within 1%, Sn in In₂O₃ about 10% too light, C in GaAs 45% too heavy, and Nb in SrTiO₃ 65% too light. Two labs' masses for Al in ZnO themselves differ by a factor of 1.8. The rise of the absorption edge, or of the Fermi level over the valence edge, missed our check: for 10 donors in oxides and GaN, HSE06's was always above the measured one, by a median of 0.24 eV, or 82%, and the meta-GGAs' by 0.23 to 0.29 eV. It had the right order in 39 of the 41 pairs of one lab's samples that differ by over 0.05 eV. The gap's narrowing by carriers missed our check: for Si in β-Ga₂O₃ and Zn in GaAs, HSE06 gave only about 12% of that inferred from measurements, and the meta-GGAs about 5%. In our tests on F in ZnO and Al in Si, a cutoff of 620 eV with finer grids moved the meta-GGAs' change of gap, Fermi level and mass by at most 1%. For Al in 54 atoms of Si, a finer k-mesh moved HSE06's by 3%, 1% and under 1%. The array's shape matters. For 147 dopants in two shapes of cell, scaled to one concentration, r²SCAN's change of gap differed by a median of 0.012 eV (28% of it), and for one in ten by over 0.04 eV, or more than its own size. Between two shapes of cell, for 120 donors and acceptors in r²SCAN, the dopant's effect on the Fermi level differed by a median of 0.006 eV (2% of its depth), and for one in ten by over 0.04 eV (9%). Its effect on the mass differed by under 4% of the mass for nine in ten. ", "r²SCAN, a meta-GGA": {"k_mesh": "3×3×3, through Γ", "spin": "It was run without spin.", "outcome": "Each dopant gives 1 free electron to the host's conduction band, or 2.3×10²⁰ cm⁻³.", "gap_change_eV": -0.101, "conduction_edge": {"shift_eV": -0.133, "weight_kept_percent": 88, "on_the_dopant_percent": 1.4, "split_between": [{"shift_eV": -0.133, "weight_percent": 87}, {"shift_eV": 0.473, "weight_percent": 10}]}, "valence_edge": {"shift_eV": -0.032, "weight_kept_percent": 97, "on_the_dopant_percent": 0.4}, "free_electrons": {"with_the_dopant": {"fermi_level_above_the_conduction_edge_eV": 0.922, "fermi_level_above_the_valence_edge_eV": 0.927, "absorption_edge's_rise_eV": 0.856, "optical_mass_in_electron_masses": 0.161, "unscreened_plasma_energy_eV": 1.39}, "undoped_in_a_uniform_background": {"gap_change_eV": -0.001, "fermi_level_above_the_conduction_edge_eV": 0.841, "absorption_edge's_rise_eV": 0.875, "optical_mass_in_electron_masses": 0.159, "unscreened_plasma_energy_eV": 1.4}, "undoped_with_rigid_bands": {"fermi_level_above_the_conduction_edge_eV": 0.842, "absorption_edge's_rise_eV": 0.877, "optical_mass_in_electron_masses": 0.159, "unscreened_plasma_energy_eV": 1.4, "states_at_the_fermi_level_per_eV_cm3": 1.9e+21}, "rigid_bands'_change_with_spin_orbit_coupling": {"fermi_level's_depth_eV": -0.123, "optical_mass_percent": 0}}, "band_at_the_fermi_surface": {"slope_over_the_undoped_band's": 0.99, "at_each_pair_of_k_points": [0.99, 0.99, 0.99], "with_only_the_seven_nearest_put_down_to_the_array": 0.99, "with_the_array's_own_slowing": 0.99, "weight_kept_percent": 94, "on_the_dopant_percent": 1.2, "mostly_in_its_shell": "s", "on_the_replaced_atom_when_undoped_percent": 0.7}, "notes": ["At some of the sampled k-points the unfolded band isn't well defined, and the values rest on the others.", "The dopant's effect on the Fermi level's depth is uncertain. Against the uniform background it's +0.08 eV by the sampled k-points, but +0.04 eV by the two cells' own k-meshes, of a depth of 0.92 eV."]}, "TASK, a meta-GGA made for band gaps": {"k_mesh": "3×3×3, through Γ", "spin": "It was run without spin.", "outcome": "Each dopant gives 1 free electron to the host's conduction band, or 2.3×10²⁰ cm⁻³.", "gap_change_eV": -0.095, "conduction_edge": {"shift_eV": -0.13, "weight_kept_percent": 90, "on_the_dopant_percent": 1.5, "split_between": [{"shift_eV": -0.13, "weight_percent": 90}, {"shift_eV": 0.554, "weight_percent": 8}]}, "valence_edge": {"shift_eV": -0.035, "weight_kept_percent": 97, "on_the_dopant_percent": 0.3}, "free_electrons": {"with_the_dopant": {"fermi_level_above_the_conduction_edge_eV": 0.971, "fermi_level_above_the_valence_edge_eV": 1.28, "absorption_edge's_rise_eV": 0.929, "optical_mass_in_electron_masses": 0.181, "unscreened_plasma_energy_eV": 1.31}, "undoped_in_a_uniform_background": {"gap_change_eV": -0.005, "fermi_level_above_the_conduction_edge_eV": 0.898, "absorption_edge's_rise_eV": 0.944, "optical_mass_in_electron_masses": 0.173, "unscreened_plasma_energy_eV": 1.34}, "undoped_with_rigid_bands": {"fermi_level_above_the_conduction_edge_eV": 0.899, "absorption_edge's_rise_eV": 0.951, "optical_mass_in_electron_masses": 0.174, "unscreened_plasma_energy_eV": 1.34, "states_at_the_fermi_level_per_eV_cm3": 1.9e+21}}, "band_at_the_fermi_surface": {"slope_over_the_undoped_band's": 0.96, "at_each_pair_of_k_points": [0.99, 0.99, 0.99, 0.91], "with_only_the_seven_nearest_put_down_to_the_array": 0.95, "with_the_array's_own_slowing": 0.9, "weight_kept_percent": 95, "on_the_dopant_percent": 1.6, "mostly_in_its_shell": "s", "on_the_replaced_atom_when_undoped_percent": 0.8}, "notes": ["The dopant's effect on the Fermi level's depth is uncertain, as another method's note shows."]}, "LAK, a meta-GGA made for gaps and bonding": {"k_mesh": "3×3×3, through Γ", "spin": "It was run without spin.", "outcome": "Each dopant gives 1 free electron to the host's conduction band, or 2.3×10²⁰ cm⁻³.", "gap_change_eV": -0.113, "conduction_edge": {"shift_eV": -0.144, "weight_kept_percent": 85, "on_the_dopant_percent": 1.7, "split_between": [{"shift_eV": -0.144, "weight_percent": 84}, {"shift_eV": 0.405, "weight_percent": 12}]}, "valence_edge": {"shift_eV": -0.031, "weight_kept_percent": 97, "on_the_dopant_percent": 0.3}, "free_electrons": {"with_the_dopant": {"fermi_level_above_the_conduction_edge_eV": 0.852, "fermi_level_above_the_valence_edge_eV": 1.085, "absorption_edge's_rise_eV": 0.775, "optical_mass_in_electron_masses": 0.166, "unscreened_plasma_energy_eV": 1.37}, "undoped_in_a_uniform_background": {"gap_change_eV": -0.003, "fermi_level_above_the_conduction_edge_eV": 0.762, "absorption_edge's_rise_eV": 0.795, "optical_mass_in_electron_masses": 0.164, "unscreened_plasma_energy_eV": 1.38}, "undoped_with_rigid_bands": {"fermi_level_above_the_conduction_edge_eV": 0.763, "absorption_edge's_rise_eV": 0.798, "optical_mass_in_electron_masses": 0.164, "unscreened_plasma_energy_eV": 1.38, "states_at_the_fermi_level_per_eV_cm3": 1.9e+21}}, "band_at_the_fermi_surface": {"slope_over_the_undoped_band's": 0.99, "at_each_pair_of_k_points": [0.99, 0.99, 0.99], "with_only_the_seven_nearest_put_down_to_the_array": 0.99, "with_the_array's_own_slowing": 0.99, "weight_kept_percent": 93, "on_the_dopant_percent": 1.2, "mostly_in_its_shell": "s", "on_the_replaced_atom_when_undoped_percent": 0.8}, "notes": ["At some of the sampled k-points the unfolded band isn't well defined, and the values rest on the others.", "The dopant's effect on the Fermi level's depth is uncertain. Against the uniform background it's +0.09 eV by the sampled k-points, but +0.04 eV by the two cells' own k-meshes, of a depth of 0.85 eV."]}, "no_result": {"HSE06": "It wasn't run in this cell."}}, "run_times": ["PBEsol relaxation of a doped cell in VASP, 6 runs (64 atoms): 265 to 508 s each on 8 vCPUs (AMD EPYC, Intel Xeon).", "r²SCAN relaxation of a doped cell in VASP, 3 runs (64 to 128 atoms): 894 to 4,592 s each on 32 vCPUs (AMD EPYC, Intel Xeon).", "r²SCAN bands of the doped cell in VASP (128 atoms): 4,334 s on 32 vCPUs (AMD EPYC).", "r²SCAN bands of the undoped cell in VASP (128 atoms): 5,148 s on 32 vCPUs (AMD EPYC).", "r²SCAN bands of the undoped cell with carriers in a uniform background in VASP (128 atoms): 4,744 s on 32 vCPUs (Intel Xeon).", "TASK bands of the doped cell in VASP (128 atoms): 6,493 s on 32 vCPUs (AMD EPYC).", "TASK bands of the undoped cell in VASP (128 atoms): 3,675 s on 32 vCPUs (Intel Xeon).", "TASK bands of the undoped cell with carriers in a uniform background in VASP (128 atoms): 7,038 s on 32 vCPUs (Intel Xeon).", "LAK bands of the doped cell in VASP (128 atoms): 4,401 s on 32 vCPUs (AMD EPYC).", "LAK bands of the undoped cell in VASP (128 atoms): 3,340 s on 32 vCPUs (Intel Xeon).", "LAK bands of the undoped cell with carriers in a uniform background in VASP (128 atoms): 8,158 s on 32 vCPUs (Intel Xeon).", "r²SCAN stress of the doped cell in VASP (128 atoms): 10,688 s on 32 vCPUs (Intel Xeon).", "r²SCAN stress of the undoped cell in VASP (128 atoms): 5,596 s on 32 vCPUs (AMD EPYC)."]}